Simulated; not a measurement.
{"formula": "RbPuSnCl6", "space_group": "P312", "property": "relaxed structure and formation energy", "method": {"name": "r²SCAN+rVV10", "program": "dft", "known_error": "On compounds of Pa to Cm in our tests, with or without rVV10, it missed over 50 measured formation enthalpies by 0.07 to 0.08 eV per atom and 147 volumes by 2.2% on average."}, "notes": ["A learned potential took the relaxation's first steps, and DFT finished it. No distortion of lower symmetry was looked for, except any that an order of spins or orbitals brings, so the crystal may be unstable against one.", "The values with spin–orbit coupling rest on a further run, with no atom moved and the spins started along c. All the others leave it out. With Pa to Cm we haven't tested the coupling's effect on the formation energy against measurement, and it can differ much between functionals and between programs.", "The hull is built from a list of measured and predicted phases of these elements, in the same method. Most of those were relaxed by a learned potential and then loosely by DFT, which in a few left the potential's cell as it was.", "In our tests the cohesive energies of Th to Cm missed by up to 1 eV per atom.", "The density takes Pu's mass number as 244.", "Our list of phases has no other structure of this formula, so none was compared.", "A partly filled 5f shell has several states in r²SCAN, and a calculation can end in one that is up to 0.1 eV per atom above the lowest, with another gap and another ranking of the magnetic orders.", "The moments on plutonium are the spins alone, without the orbital moment, which opposes the spin and is usually as large or larger. The real moments on plutonium, and their order, may be quite different, or they may vanish. With five 5f electrons plutonium's real moment is about 1 μB at most, and with six it is zero, so a larger spin here doesn't mean a larger real moment.", "Plutonium has no stable isotope, so this crystal is radioactive.", "With spin–orbit coupling a gap in r²SCAN+rVV10 is usually too narrow, so it needn't be nearer the real one than the gap without.", "r²SCAN+rVV10 can choose the wrong magnetic order, or give one to a crystal that really has none."], "caution": "Some of these results are doubtful; see the notes after them.", "values": {"formation_energy_eV_per_atom": -1.993, "energy_above_hull_meV_per_atom": 74, "cohesive_energy_eV_per_atom": 3.76, "band_gap_eV": 1.15, "gap_is_direct": true, "least_direct_gap_eV": 1.15, "density_g_per_cm3": 3.59, "volume_Å3_per_atom": 34.01, "magnetic_order": "ferromagnetic", "kind_of_order_is_decided_in_this_method": false, "net_moment_μB_per_formula_unit": 5.0, "formation_energy_with_spin_orbit_eV_per_atom": -1.977, "band_gap_with_spin_orbit_eV": 0.98, "dimensions_of_bonding": 3, "is_polar": false, "nearest_neighbours_Å": {"Pu–Cl": 2.73, "Sn–Cl": 2.83, "Rb–Cl": 3.24}, "neighbours": {"Rb": "6 Cl at 3.24 Å [RbCl₆ octahedron, angles 84 to 94°]", "Pu": "6 Cl at 2.73 Å [PuCl₆ octahedron, angles 82 to 95°]", "Sn": "6 Cl at 2.83 Å [SnCl₆ octahedron, angles 79 to 95°]", "Cl": "1 Pu at 2.73 Å, 1 Sn at 2.83 Å and 1 Rb at 3.24 Å"}, "lowest_mixture_of_other_formulas": [{"formula": "RbSn2Cl5", "space_group": "I4/mcm", "share_of_atoms": 0.444, "formation_energy_eV_per_atom": -1.53, "structure_is_by_analogy": true}, {"formula": "PuCl3", "space_group": "P6_3/m", "share_of_atoms": 0.333, "formation_energy_eV_per_atom": -2.514, "structure_is_from": "the Materials Project"}, {"formula": "Rb2PuCl5", "space_group": "Pnma", "share_of_atoms": 0.222, "formation_energy_eV_per_atom": -2.468, "structure_is_from": "the Materials Project"}], "energy_above_that_mixture_meV_per_atom": 74}, "structure": {"cell": {"a": 7.354, "c": 6.536}, "sites": [["Rb", "1a", 0, 0, 0], ["Pu", "1d", "1/3", "2/3", 0.5], ["Sn", "1f", "2/3", "1/3", 0.5], ["Cl", "6l", 0.0108, 0.3769, 0.2664]], "relaxed_in": "r²SCAN+rVV10", "before_relaxation": {"source": "a calculated one from the Alexandria database", "space_group": "P312", "cell": {"a": 7.405, "c": 7.024}, "sites": [["Rb", "1a", 0, 0, 0], ["Pu", "1d", "1/3", "2/3", 0.5], ["Sn", "1f", "2/3", "1/3", 0.5], ["Cl", "6l", 0.0131, 0.3751, 0.2833]]}}, "notes_on_the_results": {"notes": ["The lowest orders that were compared lie within 1 meV per magnetic atom of each other, so in this method the crystal would order only below about 10 K, if at all, unless other pairs of spins couple more strongly.", "Through its 6 Cl, Pu shares edges with 3 Sn. Through its 6 Cl, Sn shares edges with 3 Pu. That count leaves out Rb.", "The formation energy is relative to bcc Rb, distorted δ-Pu (not its usual form, antiferromagnetic in r²SCAN+rVV10, unlike the real metal), grey Sn and Cl₂ molecules.", "The magnetic order is undecided, since the lowest states are too close to rank with confidence.", "A distortion to a lower symmetry strains the crystal by up to 1.3% and shifts atoms by up to 0.07 Å, which is averaged out in the structure that is given. Before that averaging, Pu has 6 Cl (2 at 2.71, 2 at 2.72 and 2 at 2.75 Å).", "The band gap is direct, at a point near k = (0.56, −0.28, 0.08). Both edges of the gap belong to the majority spin. The valence bands are as high at M, to within 0.01 eV. r²SCAN puts the filled 5f levels of plutonium too high and the empty ones too low, so the real gap may be much wider than r²SCAN's, as it was by 1.5 to 2 eV in our tests of three dioxides. Here k is in the reciprocal axes of the conventional cell."]}, "run_times": {"relaxation_and_ground_state": ["The learned potential PET-OMat, first guess at the structure, which DFT may not use (9 atoms): 9 s on 4 vCPUs (AMD EPYC).", "r²SCAN+rVV10 single point, 7 runs (9 atoms, spin-polarised): from 63 s (96 k-points, light settings) to 2.1 min (64 k-points, light settings) on 4 vCPUs (Intel Xeon), summing to 10 min.", "r²SCAN+rVV10 single point, 16 runs (spin-polarised): from 29 s (9 atoms, 80 k-points, light settings) to 4.4 min (18 atoms, 75 k-points) on 16 vCPUs, summing to 18 min.", "r²SCAN+rVV10 relaxation, 6 runs (spin-polarised): from 72 s (9 atoms, 150 k-points, 2 steps) to 12 min (18 atoms, 18 k-points, 16 steps) on 16 vCPUs, summing to 33 min.", "r²SCAN+rVV10 single point with band energies, 2 runs (9 atoms, 120 k-points, spin-polarised): 54 s (bands at 40 k-points) and 64 s (bands at 80 k-points) on 16 vCPUs (AMD EPYC).", "r²SCAN+rVV10 single point with band energies (9 atoms, 3×3×3 k-mesh, bands at 16 k-points, spin-polarised): 2.8 min on 4 vCPUs (Intel Xeon).", "r²SCAN+rVV10+SOC single point with band energies, 2 runs (9 atoms, 3×3×3 k-mesh): 1.8 min (bands at 16 k-points) and 7.7 min (with a search for the band edges over many further k-points) on 16 vCPUs.", "Together these used 18 vCPU-hours."]}}